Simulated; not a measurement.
{"material": "amorphous As₂₂Se₄₉S₂₉", "nominal_atomic_percent": {"As": 22.0, "S": 29.0, "Se": 49.0}, "how_its_cells_were_made": "A learned potential (a NEP) cooled 6 melts of about 100 atoms (starting temperature 1200 K) at 0.7 K/ps, under 0.3 GPa, and another, PET-MAD, annealed them. VASP, in r²SCAN+rVV10 without spin, then relaxed each glass's atoms and volume at 0 K. The melts were cooled under a load, which was chosen to bring six trial glasses near their measured densities. So fast a quench leaves more disorder than a real glass has, and the composition may really crystallise or unmix.", "cell": "Number 2 of 6. One cell's values scatter about the glass's.", "atoms_in_the_cell": {"As": 22, "S": 29, "Se": 49}, "structure": {"method": "A learned potential's quench, last relaxed in r²SCAN+rVV10 by our DFT code.", "cubic_cell_side_angstrom": 14.411, "positions_angstrom": {"As": [[8.16, 0.72, 7.54], [1.32, 12.82, 9.6], [6.72, 5.78, 12.68], [11.64, 9.24, 10.09], [6.7, 12.09, 3.31], [3.54, 11.11, 12.32], [10.01, 12.18, 9.64], [3.42, 7.7, 7.58], [6.05, 6.06, 6.74], [11.48, 14.37, 11.93], [3.29, 3.79, 7.12], [9.77, 9.58, 7.19], [1.74, 11.61, 3.07], [5.9, 10.23, 0.56], [5.22, 8.96, 4.55], [0.69, 12.0, 6.42], [13.32, 8.32, 5.1], [6.22, 12.61, 8.48], [10.95, 11.96, 13.82], [1.21, 13.44, 13.03], [0.41, 8.1, 9.36], [7.53, 2.8, 4.41]], "S": [[7.77, 13.0, 6.8], [6.92, 9.93, 12.92], [8.59, 7.97, 0.61], [6.52, 4.52, 3.3], [2.85, 3.46, 0.3], [14.03, 1.04, 4.8], [8.76, 9.59, 13.81], [10.01, 0.82, 8.97], [12.03, 12.59, 10.57], [0.58, 14.39, 11.05], [12.44, 2.66, 7.43], [6.34, 4.64, 10.77], [9.56, 10.06, 10.41], [10.91, 13.55, 2.85], [9.1, 4.16, 7.14], [11.92, 0.82, 8.18], [5.42, 7.24, 8.56], [3.71, 10.2, 14.38], [9.45, 3.9, 5.13], [4.78, 10.78, 3.28], [4.33, 13.41, 7.58], [11.38, 8.04, 12.0], [12.49, 13.63, 13.87], [10.3, 9.61, 4.97], [2.95, 4.17, 2.17], [13.73, 8.54, 2.86], [3.56, 6.45, 14.33], [2.57, 8.87, 9.32], [1.01, 7.43, 5.4]], "Se": [[3.84, 9.75, 6.35], [11.96, 5.72, 2.83], [11.2, 11.48, 7.59], [2.34, 12.88, 4.99], [0.39, 5.77, 8.46], [0.66, 14.09, 7.7], [5.04, 7.08, 1.51], [8.97, 14.22, 3.67], [0.9, 5.29, 4.78], [7.8, 4.67, 1.49], [3.12, 12.96, 1.56], [14.21, 2.46, 13.34], [9.37, 13.5, 12.78], [5.7, 3.74, 7.33], [0.4, 4.38, 10.32], [7.71, 8.66, 2.64], [2.69, 3.92, 10.63], [12.35, 2.38, 5.22], [4.54, 7.02, 12.5], [4.06, 0.42, 2.58], [12.96, 6.5, 11.92], [3.6, 7.6, 3.36], [5.59, 14.05, 4.22], [10.69, 2.87, 14.12], [10.01, 4.56, 10.77], [14.04, 12.74, 2.8], [1.12, 11.07, 12.44], [0.58, 7.66, 11.69], [3.63, 13.52, 12.71], [8.56, 1.86, 2.46], [11.91, 6.34, 5.12], [6.38, 3.94, 14.17], [12.76, 3.27, 0.65], [13.24, 11.88, 4.82], [11.86, 7.9, 1.95], [8.07, 3.26, 10.65], [8.34, 6.19, 7.52], [10.14, 4.93, 13.1], [3.22, 1.95, 5.55], [0.94, 5.29, 2.44], [1.52, 1.6, 0.23], [11.23, 7.8, 8.13], [9.09, 7.84, 4.3], [6.93, 0.31, 9.56], [3.74, 13.53, 9.78], [1.36, 2.27, 4.16], [6.64, 12.53, 0.94], [2.98, 2.29, 8.98], [10.41, 11.71, 1.75]]}}, "density": {"method": "The volume that VASP's r²SCAN+rVV10 gave after the learned potential's quench.", "known_error": "It was about 4% under the measured density in 32 chalcogenide glasses and films.", "g_per_cm3": 3.58}, "thermal_conductivity": {"method": "Calculated by the harmonic theory of Allen and Feldman, in r²SCAN+rVV10 without spin, by our plane-wave PAW DFT code. That relaxed the cell's atoms again at its volume, to 0.003 eV/Å, and found its force constants by perturbation theory, at 300 eV and Γ. They were interpolated to 4×4×4 wavevectors, with the long-ranged forces of the Born charges. A mode's diffusivity sums its couplings to the others by the heat flux, and we gave that sum's delta function a Gaussian's standard deviation of 0.45 meV, which is four spacings of the lower half of the modes. The modes have Bose–Einstein statistics, and the structure is frozen at every temperature. Anharmonicity, the long free paths of sound waves, any electrons' heat and a film's interfaces are left out.", "known_error": "It usually reads low, and it failed its check on changes. For about 35 chalcogenide glasses and films at room temperature, it gave a median of about 0.75 of the measured value, and 0.6 to 1.15 for eight in ten. Most bulk selenides read about 0.7, as did Ge₂Sb₂Te₅, the best-measured film, while one laboratory's films and two Te-rich glasses mostly read high. It followed the changes among bulk Ge–Ga–Se glasses, but among like tellurides it did worse than assuming none. Other temperatures are unchecked, and many such glasses soften or crystallise below 600 K.", "at_300_k_w_per_m_k": 0.119, "along_x_y_and_z_at_300_k_w_per_m_k": [0.131, 0.106, 0.12], "by_temperature_w_per_m_k": {"100 K": 0.109, "150 K": 0.115, "200 K": 0.117, "250 K": 0.118, "300 K": 0.119, "400 K": 0.12, "500 K": 0.12, "600 K": 0.12}}, "dielectric_response": {"method": "Perturbation theory in r²SCAN+rVV10 by our DFT code, on one shifted k-point, with the ions' part from the harmonic modes at Γ. One soft mode can dominate that part in a cell.", "known_error": "These weren't checked against measurements, and defect levels in a quenched cell's gap can inflate them. In 99 chalcogenide cells the electronic constant was a median 6% above that of a method in VASP, and the static one 9%.", "electronic_dielectric_constant": 6.41, "static_dielectric_constant": 8.13, "mean_born_charges_e": {"As": 1.67, "S": -0.79, "Se": -0.28}}, "run_times": ["r²SCAN+rVV10 relaxation, perturbation theory with a field and Allen–Feldman sums in our DFT code (100 atoms): 702 s on 16 vCPUs (AMD EPYC)."]}